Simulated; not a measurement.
{"formula": "Mg3Ir3CuGa2", "space_group": "P-62m", "property": "orbital make-up of the electronic states", "method": {"name": "r²SCAN, with Löwdin's projections of the states", "program": "our DFT code", "known_error": "In our tests on 61 crystals, our DFT code and VASP agreed within 0.05 eV on a centre and 1 point on a share nine times in ten, but another choice of orbitals often changes a share by 10 to 60% of itself, and typically moves a centre by 0.1 eV, or by 0.3 for an early metal's d and 0.7 for a metal's p."}, "notes": ["Our DFT code projects the states on free atoms' orbitals, made orthogonal by Löwdin's method, and our own script averages over energy, so counts and shares are approximate.", "A shell's centre is the mean energy of the middle 80% of its filled states, over all its element's atoms, and its marks are the means around their 10% and 90% points. Its count includes its share of the bonds, so a formally empty shell has one too.", "Energies are from the Fermi level, and states are counted down to −12 eV, or −17 for Ga 4s and Ga 4p. A shell may have gaps between its marks, so its centre is a mean and needn't be a level. Weight in a distant band can pull a mark far out, and the centre too.", "Densities of states are of both spins, and are converged to about 5%, except beside narrow peaks and in dips. Those at the Fermi level are averaged over about 0.1 eV, so beside a steep edge they take in its tail.", "The rest of the states lies in shells that aren't named, such as most elements' outer s, or in no orbital, as between the atoms. Most metals' empty p shells aren't projected on, so their neighbours' counts and shares take in part of that weight.", "These states are calculated without spin–orbit coupling, which would split Ir 5d."], "values": {"filled_shells": {"Ir 5d": {"electrons_per_atom": 8.4, "centre_eV": -2.61, "lower_mark_eV": -4.8, "upper_mark_eV": -0.9}, "Cu 3d": {"electrons_per_atom": 9.8, "centre_eV": -3.33, "lower_mark_eV": -4.2, "upper_mark_eV": -1.9}, "Ga 4s": {"electrons_per_atom": 1.2, "centre_eV": -7.62, "lower_mark_eV": -10.0, "upper_mark_eV": -3.3}, "Ga 4p": {"electrons_per_atom": 2.6, "centre_eV": -4.18, "lower_mark_eV": -7.6, "upper_mark_eV": -1.2}}, "states_at_the_fermi_level_per_eV_per_atom": 0.26, "mean_states_per_eV_per_atom_in_ranges_from_the_fermi_level": {"−1.5 to 0 eV": 0.58, "−0.3 to 0 eV": 0.27, "0 to 0.3 eV": 0.26, "0 to 1.5 eV": 0.26}, "shares_at_the_fermi_level_percent": {"Ir 5d": 51, "Ga 4p": 16, "Ga 4s": 3, "Cu 3d": 2, "the rest": 29}, "states_at_the_fermi_level_per_eV_per_atom_of_its_element": {"Ir 5d": 0.39, "Cu 3d": 0.036, "Ga 4s": 0.03, "Ga 4p": 0.19}}, "structure": {"cell": {"a": 7.222, "c": 2.883}, "sites": [["Mg", "3f", 0.2818, 0, 0], ["Ir", "3g", 0.6219, 0, 0.5], ["Cu", "1b", 0, 0, 0.5], ["Ga", "2c", "1/3", "2/3", 0]], "relaxed_in": "r²SCAN", "starting_structure": "a calculated one from the Alexandria database"}, "ground_state": {"method": "r²SCAN", "program": "our DFT code", "energy_above_hull_meV_per_atom": 89, "magnetic_order": "none"}, "notes_on_the_results": {"notes": ["Within 1.5 eV of the Fermi level the density of states, per eV and atom and averaged over about 0.1 eV, is highest (1.25) at the lower end of that range. Within 1.5 eV of the Fermi level it is lowest (0.24) at +0.75 eV."]}, "run_times": {"this_property": ["Our DFT code, r²SCAN single point with density of states (9 atoms, 432 k-points, 2,783-point k-mesh for the density of states): 21 s on 16 vCPUs (AMD EPYC)."]}}